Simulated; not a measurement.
{"formula": "AgBiO2", "space_group": "P2_1/m", "property": "Seebeck coefficient against doping and temperature", "of": {"carriers": "holes"}, "method": {"name": "Boltzmann equation at a constant relaxation time, on HSE06's bands with spin–orbit coupling, as our own script fitted them to its levels and r²SCAN's", "program": "The DFT code and BoltzTraP2 26.3.1", "known_error": "In our only tests with gaps over 1 eV in r²SCAN, on three oxides and TiCoSb, whose gaps reach 2.2 eV, it fell short of all 14 measured coefficients, typically by a third."}, "notes": ["BoltzTraP2 interpolated the bands from 393 k-points that symmetry leaves distinct, and misses further points near the edges by about 1 meV.", "Each mass is that of one parabolic band with as many holes and the same conductivity or Seebeck coefficient.", "The values without an axis are for grains of all orientations side by side. In so low a symmetry the axes are the conductivity's principal ones, which are found anew at each doping and temperature.", "While one sign of carrier conducts, the coefficient depends on how the relaxation time changes with energy, and not on its length. The second set of values has scattering in proportion to the density of states, which in doped crystals missed measurements by more, nearly always falling short, and sometimes had the wrong sign.", "Doping only moves the Fermi level in the static crystal's bands, which is crude at 10²¹ per cm³. Phonon drag and polarons are left out, and whether the crystal can be so doped or so heated isn't calculated.", "The remaining notes are on the crystal's structure and ground state.", "r²SCAN+rVV10 puts Cu's and Ag's filled d levels too high, so such a compound's gap is typically 0.8 to 1.5 eV too narrow, and can close."], "caution": "Some of these results are doubtful; see the notes after them.", "structure": {"cell": {"a": 6.559, "b": 3.518, "c": 6.711, "beta": 116.16}, "sites": [["Ag", "2e", 0.0282, 0.25, 0.1793], ["Bi", "2e", 0.4337, 0.25, 0.7368], ["O", "2e", 0.3775, 0.25, 0.3051], ["O", "2e", 0.6827, 0.25, 0.0783]], "relaxed_in": "r²SCAN+rVV10", "starting_structure": "a calculated one from the Materials Project"}, "values": {"net_doping_per_cm3": [1e+18, 1e+19, 1e+20, 1e+21], "seebeck_coefficient_microvolt_per_K": {"300 K": [640, 443, 255, 110], "600 K": [750, 552, 356, 173], "900 K": [797, 599, 401, 208]}, "seebeck_coefficient_with_scattering_by_density_of_states_microvolt_per_K": {"300 K": [554, 358, 174, 62], "600 K": [676, 478, 285, 127], "900 K": [744, 546, 350, 171]}, "seebeck_coefficient_by_axis_microvolt_per_K": {"best conducting": {"300 K": [631, 433, 245, 103], "600 K": [738, 540, 344, 163], "900 K": [785, 587, 389, 196]}, "second": {"300 K": [643, 446, 256, 106], "600 K": [748, 550, 354, 171], "900 K": [796, 598, 400, 208]}, "third": {"300 K": [672, 475, 289, 138], "600 K": [788, 590, 393, 202], "900 K": [827, 628, 430, 232]}}, "conductivity_over_relaxation_time_1e18_per_ohm_m_s": {"300 K": [0.019, 0.19, 1.9, 17], "600 K": [0.017, 0.17, 1.7, 16], "900 K": [0.015, 0.15, 1.5, 14]}, "conductivity_over_relaxation_time_by_axis_1e18_per_ohm_m_s": {"best conducting": {"300 K": [0.028, 0.28, 2.7, 22], "600 K": [0.022, 0.22, 2.2, 20], "900 K": [0.019, 0.19, 1.9, 18]}, "second": {"300 K": [0.023, 0.23, 2.2, 20], "600 K": [0.02, 0.2, 2.0, 18], "900 K": [0.018, 0.18, 1.8, 17]}, "third": {"300 K": [0.0067, 0.067, 0.67, 7.7], "600 K": [0.0079, 0.079, 0.8, 8.5], "900 K": [0.0084, 0.084, 0.84, 8.6]}}, "fermi_level_below_the_valence_band_top_eV": {"300 K": [-0.12, -0.06, 0.0, 0.1], "600 K": [-0.31, -0.19, -0.07, 0.07], "900 K": [-0.53, -0.35, -0.17, 0.03]}, "conductivity_mass_in_electron_masses": {"300 K": [1.5, 1.5, 1.5, 1.7], "600 K": [1.7, 1.7, 1.7, 1.8], "900 K": [1.9, 1.9, 1.9, 1.9]}, "seebeck_mass_in_electron_masses": {"300 K": [3.1, 3.1, 3.3, 4.0], "600 K": [3.6, 3.7, 3.7, 3.8], "900 K": [3.5, 3.5, 3.5, 3.4]}, "highest_power_factor_over_relaxation_time_1e10_W_per_m_K2_s": {"300 K": 20, "600 K": 47, "900 K": 63}, "doping_at_that_power_factor_per_cm3": {"300 K": 1e+21, "600 K": 1e+21, "900 K": 1e+21}, "seebeck_coefficient_at_that_power_factor_microvolt_per_K": {"300 K": 110, "600 K": 173, "900 K": 208}, "gap_of_these_bands_eV": 2.15}, "ground_state": {"method": "r²SCAN+rVV10", "program": "dft", "energy_above_hull_meV_per_atom": 26, "magnetic_order": "none"}, "notes_on_the_results": {"notes": ["The bands are r²SCAN's, corrected by a fit to HSE06's own levels at 45 k-points. Near the edges the fit misses a point that is left out of it by about 4 meV, on average.", "The bands have a gap of 2.15 eV, against a gap of 1.44 eV in r²SCAN with spin–orbit coupling.", "Within 0.3 eV of their top, the valence bands have maxima at a point near k = (0.5, 0.35, −0.5) (2 valleys). Here k is in the reciprocal axes of the conventional cell. Valleys with a barrier of under 15 meV between them count as one.", "The highest power factor is sought among the dopings of 10¹⁷ to 10²¹ per cm³ that give the coefficient the carriers' own sign, and leave the Fermi level within 0.5 eV of the gap. At 300, 600 and 900 K it is still rising at one of those limits.", "The remaining notes are on the crystal's structure and ground state.", "Learned potentials relaxed some other structures of this formula and put them higher, and DFT didn't calculate them, so one may still be lower."]}, "run_times": {"this_property": ["r²SCAN single point, 2 runs (8 atoms): 10 s (64 k-points) and 13 s (288 k-points) on 4 vCPUs (AMD EPYC).", "r²SCAN single point with band energies, 4 runs (8 atoms, 64 k-points): from 7 s (bands at 11 k-points) to 14 s (bands at 138 k-points) on 4 vCPUs (AMD EPYC), summing to 41 s.", "r²SCAN+SOC single point with band energies, 6 runs (8 atoms, 64 k-points): from 7 s (bands at 47 k-points) to 46 s (bands at 91 k-points) on 16 vCPUs, summing to 2.7 min.", "Gaussian-process model of a hybrid's correction to the bands, 3 runs: 1 s each on 4 vCPUs (AMD EPYC), summing to 3 s.", "HSE06+SOC single point with band energies, 2 runs (8 atoms, 45 k-points, light settings): 92 s (bands at 18 k-points) and 1.7 min (bands at 12 k-points) on 16 vCPUs (Intel Xeon).", "BoltzTraP2, band interpolation and Boltzmann transport (8 atoms, 6 bands, 393 irreducible k-points): 5 s on 4 vCPUs (AMD EPYC).", "BoltzTraP2, band interpolation and search for valleys (8 atoms, 6 bands, 393 irreducible k-points): 4 s on 4 vCPUs (AMD EPYC).", "Together these used 99 vCPU-minutes."]}}